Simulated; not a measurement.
{"formula": "YFe4Ge6", "space_group": "I-42m", "property": "magnetic ground state among collinear orders", "method": {"name": "r²SCAN", "program": "dft", "known_error": "On metals of V to Ni other than oxides and halides in our tests, it told rightly whether a magnet has a net moment or is an antiferromagnet in 82 of 96, made strong magnets' net moments 14% too large on average, and gave moments to 13 of 22 that have no magnetic order. Its competing phases and elements may have used any of our builds. Put on one zero, their energies agreed within 0.13 meV per atom in nine of ten, but about one magnetic run in fifty ended in another state."}, "notes": ["The moments are spins alone, and a site's is that within a sphere whose radius is about 0.4 of its atom's shortest bond.", "A label such as Ge2 counts that element's sites, in the structure's order.", "r²SCAN puts the magnetic metals Cr, Fe and Co too low in energy beside many of their compounds, so one that has been made can seem unstable, most of all where that element is among its competing phases.", "Plain r²SCAN's moments in the antiferromagnetic metals that we tested were about right where the measured ones are large, but 1 to 2 μB too high where those are about 2 μB or less. Plain r²SCAN also gives moments, small or large, to many metals that have no magnetic order."], "caution": "Some of these results are doubtful; see the notes after them.", "values": {"magnetic_order": "antiferromagnetic", "kind_of_order_is_decided_in_this_method": true, "net_moment_μB_per_formula_unit": 0.0, "site_moments_μB": {"Fe": [1.32, -1.32, 1.28, -1.28], "Ge2": [0.06, -0.06, 0.03, -0.03]}, "list_of_orders": [{"order": "the ground state's order (spins opposed in none of the Fe–Fe pairs at 2.49 Å, half at 4.34 Å and half at 4.59 Å)", "energy_meV_per_magnetic_atom": -42}, {"order": "spins opposed in half of the Fe–Fe pairs at 2.49 Å, half at 4.34 Å and all at 4.59 Å", "energy_meV_per_magnetic_atom": -28}, {"order": "spins opposed in half of the Fe–Fe pairs at 2.49 Å, half at 4.34 Å and half at 4.59 Å", "energy_meV_per_magnetic_atom": -18.7}, {"order": "spins opposed in half of the Fe–Fe pairs at 2.49 Å, half at 4.34 Å and half at 4.59 Å (0.7 to 1.3 μB on Fe)", "energy_meV_per_magnetic_atom": -11.8}, {"order": "parallel spins (0.4 μB on Fe)", "energy_meV_per_magnetic_atom": 0}, {"order": "spins opposed in all of the Fe–Fe pairs at 2.49 Å, all at 4.34 Å and none at 4.59 Å", "energy_meV_per_magnetic_atom": 17.2}]}, "structure": {"cell": {"a": 6.237, "c": 8.692}, "sites": [["Y", "2a", 0, 0, 0], ["Fe", "8i", 0.1607, 0.1607, 0.4136], ["Ge", "4c", 0, 0.5, 0], ["Ge", "8i", 0.1857, 0.1857, 0.7018]], "relaxed_in": "r²SCAN", "starting_structure": "a calculated one from the Open Quantum Materials Database"}, "ground_state": {"method": "r²SCAN", "program": "dft", "energy_above_hull_meV_per_atom": 108}, "notes_on_the_results": {"notes": ["By their coarse meshes of k-points, the list's energies can be several meV off.", "Spins are parallel out to 2.84 Å, and opposed in half of the Fe–Fe pairs at 4.37 Å and in all at 4.49 Å. The spins form (110) layers 1.4 to 1.6 Å apart, three up and three down.", "This is the lowest state found from 17 collinear starts. The list's distances and energies, per Fe, are from rougher runs with fewer k-points, on the structure relaxed from parallel spins. With the two compared states relaxed and with the full k-points, this state lies 51 meV per Fe below parallel spins. The list leaves out further states, from −6.1 up.", "In its magnetic order, a distortion shifts atoms by up to 0.07 Å, which is averaged out in the structure that is given."]}}